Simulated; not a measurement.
{"molecule": "Mo(C2H4)(CO)5", "what": "How pentacarbonyl(ethylene)molybdenum ionises, takes up an electron and breaks into ions, in the gas", "formula": "C7H4MoO5", "ligands": {"C2H4": "ethylene", "CO": "carbonyl"}, "about": "Each species is calculated as one molecule in vacuum, in its lowest form found. Molecules are chosen to fill series, and some have never been made.", "series": ["The ions of M(C2H4)(CO)5, in the gas", "The ions of Mo(CO)5L (L neutral), in the gas", "The ions of Mo(C2H4)(CO)ₙ, in the gas", "Ions by the loss of C2H4 from M(C2H4)(CO)5, in the gas", "Ions by the loss of L from Mo(CO)5L (L neutral), in the gas", "Ions by the loss of C2H4 from Mo(C2H4)(CO)ₙ, in the gas", "Ions by the loss of CO from M(C2H4)(CO)5, in the gas", "Ions by the loss of CO from Mo(CO)5L (L neutral), in the gas", "Ions by the loss of CO from Mo(C2H4)(CO)ₙ, in the gas"], "method": {"program": "PySCF 2.15.1, with density fitting. Our own code converges most of its orbitals, by direct minimisation, moves the atoms, and does some of its sums in a faster order.", "structures": "Relaxed in ωB97X-D3(BJ) and def2-TZVP (def2-SVP on C and H past 12 atoms), with core potentials beyond Kr, and with diffuse s and p functions for an anion. Differences of its forces gave the harmonic vibrations. Hirshfeld's charges and spins rest on spherical, spin-restricted Hartree–Fock atoms in their ground configurations, with fractional fillings.", "search": "A neutral's shapes, conformers and spins were searched with the learned potential OrbMol-v2, and then with DFT. Each ion was relaxed in its likely spins, first in def2-SVP, from the neutral's structure, from forms that the potential proposed and, with up to 8 atoms, from stretched and bent ones. It's the lowest form that any start reached, even if its bonds changed. Other isomers weren't searched for, and may lie lower.", "energies": "Differences of single points on those structures, with all electrons and scalar relativity (X2C), in x2c-TZVPPall with diffuse s, p and d functions (on H, x2c-TZVPall with a diffuse s). Each electronic state is the lowest found in ωB97X-D3(BJ), and the other methods start from it. Open shells are unrestricted, and so is a singlet where that was found to lower it. The main method is ωB97M-V, whose VV10 term is added after convergence, and B2GP-PLYP is a double hybrid. Each species has the spin that is lowest in ωB97M-V, unless all three other functionals put another lower. PBE0, and r²SCAN more so, tend to spread a hole or an extra electron too widely, which makes such ions too stable. An anion counts only if it holds its electron, in ωB97M-V and at its own structure, since the energy of one that doesn't depends on the basis.", "shared_terms": "Every method's value includes the same spin–orbit shift, from two-component X2C with Boettger's screening, in a split-valence basis, with 30% exact and 70% non-collinear Slater exchange, whose spin part is scaled where a transition metal's spin would otherwise change. In tests that scaling itself lowered a state by up to 0.14 eV (2% of an ionisation energy), and which states had it isn't recorded. The shift can also miss much of a degenerate level's lowering, which matters most in small radicals of heavy metals. Adiabatic values and thresholds are for 0 K, with the same unscaled zero-point energies. Vertical ones have none. An affinity is positive where the anion lies below the neutral.", "neutrals_whose_search_was_refined_in_PBE0-D3(BJ)_in_dft": ["Mo(C2H4)(CO)5", "Mo(CO)5", "C2H4", "Mo(C2H4)(CO)4", "CO"]}, "checks_against_measurements": ["On 24 measured vertical ionisation energies of transition metals' compounds (d⁰ and d¹⁰ halides and oxides, metallocenes and two carbonyls), ωB97M-V is off by a mean of 0.22 eV (2.3%), which passes the limit of 5% that was set beforehand, as do its trends. It had no case like this one, so this counts as unchecked.", "On 23 measured adiabatic ionisation energies of transition metals' compounds (small oxides, carbonyls, Cp compounds and three monofluorides), ωB97M-V is off by a mean of 0.22 eV (2.9%), which passes the limit of 5% that was set beforehand, as do its trends. It had no case like this one, so this counts as unchecked.", "On 36 measured adiabatic electron affinities of transition metals' compounds (mostly oxides and carbonyls, with only two halides), ωB97M-V is off by a mean of 0.20 eV (9.8%), which passes the limit of 12% that was set beforehand, as do its trends. It had no case like this one, so this counts as unchecked.", "On 14 measured vertical detachment energies (two thirds of them of metal halides' closed-shell anions), ωB97M-V is off by a mean of 0.13 eV (2.7%), but that is too few to judge. It gave no value for 1 more. Its mean signed error is -2.0%, and its largest is 0.22 eV. Its differences between related molecules are 17% off, and 5 of the 5 that are clearly not zero have the right sign. The other methods' mean errors are PBE0-D3(BJ) 11.1% on 14, r²SCAN-D4 15.0% on 14, B2GP-PLYP-D3(BJ) 5.4% on 14, CCSD(T) 1.2% on 14.", "On 16 measured thresholds of dissociative ionisation (of halomethanes, three hydrides and three carbonyls), ωB97M-V is off by a mean of 0.25 eV (2.1%), which passes the limit of 3% that was set beforehand, as do its trends. It had no case like this one, so this counts as unchecked.", "Vertical affinities and the other thresholds have no check of their own."], "check_of_the_search": "120 of these molecules, of up to 25 atoms, were drawn at random and calculated again from other starts, with twice the search. Of 63 main-group ones, 59 kept their ionisation energies and adiabatic affinity within 0.05 eV (about 0.5% of an ionisation energy), and in 1 a value changed by over 0.2 eV or only one search found the ion. Of 57 with a transition metal, 54 kept their ionisation energies and adiabatic affinity within 0.05 eV (about 0.5% of an ionisation energy), and in none a value changed by over 0.2 eV or only one search found the ion.", "check_in_a_second_code": "Psi4 1.11 repeated ωB97M-V's single points for 56 small molecules drawn at random, from its own first guess and with no search for the electronic state. Of 99 adiabatic ionisation energies and affinities, 88 agree within 0.02 eV (about 0.2% of an ionisation energy, or 1% of an affinity), and 9 differ by over 0.1 eV. In 8 of those Psi4's total energies are the higher, as they would be if it stopped in a higher state. The median difference is 0.3 meV. ", "doubts": ["Some of these results are doubtful; see the notes after them."], "ionisation": {"vertical_ionisation_energy": {"eV": {"ωB97M-V": 7.79, "PBE0-D3(BJ)": 8.08, "r²SCAN-D4": 8.2, "B2GP-PLYP-D3(BJ)": 8.17}, "agreement": "They agree on its sign, and span 0.41 eV (5% of ωB97M-V's).", "of_which_eV": {"spin–orbit": 0.0}}, "adiabatic_ionisation_energy": {"eV": {"ωB97M-V": 7.45, "PBE0-D3(BJ)": 7.87, "r²SCAN-D4": 8.03, "B2GP-PLYP-D3(BJ)": 7.97}, "agreement": "They agree on its sign, and span 0.58 eV (8% of ωB97M-V's).", "of_which_eV": {"zero-point": -0.03, "spin–orbit": 0.0}}, "the_ion's_relaxation_from_the_neutral's_structure_in_ωB97M-V_eV": -0.31, "the_orbital_that_is_emptied_in_ωB97M-V": {"percent_on": {"Mo 4d": 67, "O 2p": 17, "C 2p": 13}, "rms_radius_Å": 1.8, "without_that_electron_it_is_a": "doublet"}}, "attachment": {"adiabatic_electron_affinity": {"the_ion_is": "loosely held pieces", "eV": {"ωB97M-V": 0.62, "PBE0-D3(BJ)": 0.89, "r²SCAN-D4": 1.03, "B2GP-PLYP-D3(BJ)": 0.77}, "agreement": "They agree on its sign, and span 0.41 eV (66% of ωB97M-V's).", "of_which_eV": {"zero-point": 0.13, "spin–orbit": 0.0}}, "anion's_vertical_detachment_energy": {"the_ion_is": "loosely held pieces", "eV": {"ωB97M-V": 1.98, "PBE0-D3(BJ)": 2.17, "r²SCAN-D4": 2.21, "B2GP-PLYP-D3(BJ)": 2.06}, "agreement": "They agree on its sign, and span 0.23 eV (12% of ωB97M-V's).", "of_which_eV": {"spin–orbit": 0.0}}, "the_extra_electron's_orbital_in_the_relaxed_anion_in_ωB97M-V": {"percent_on": {"C 2p": 48, "Mo 4d": 20, "O 2p": 19, "beyond the free atoms' filled and partly filled shells": 7}, "rms_radius_Å": 2.3, "without_that_electron_it_is_a": "singlet"}, "notes": ["At the neutral's structure, Mo(C2H4)(CO)5⁻ isn't bound in these calculations, so no vertical affinity is given.", "Mo(C2H4)(CO)5⁻ has 2 stretched or broken Mo–C bonds (3.69, 4.65 Å). Without the long bonds, its pieces are C5MoO5 (Hirshfeld charge -0.95) and C2H4 (Hirshfeld charge -0.05).", "A spectrum is unlikely to show the adiabatic value, since that form is so unlike the neutral, and a barrier may lie between them.", "In the search's def2-SVP, the lowest form with the neutral's bonds is a quartet 2.7 eV higher, which may not be a minimum."]}, "breaking": {"a_threshold_is": "The least energy that an electron has to bring, for two parts at rest in their lowest forms. An ion can appear later than that, since no barrier or rate of breaking is calculated, and attachment happens only at the molecule's resonances, which aren't calculated either. A negative threshold means that the step gives out energy. To break a bond into neutrals or an ion pair, an electron usually has to excite the molecule first, which can take several eV more than the energy given. Only the breaks that are listed were calculated, and another, such as one within a ligand or the loss of H2 or HX, may need less.", "breaks": [{"parts": [{"species": "Mo(CO)5", "name": "pentacarbonylmolybdenum", "spins": {"Mo(CO)5": "singlet", "Mo(CO)5⁺": "doublet", "Mo(CO)5⁻": "doublet"}, "in_ωB97M-V_eV": {"adiabatic ionisation energy": 7.85, "adiabatic electron affinity": 1.77}}, {"species": "C2H4", "name": "ethylene", "spins": {"C2H4": "singlet", "C2H4⁺": "doublet"}, "in_ωB97M-V_eV": {"adiabatic ionisation energy": 10.23}, "notes": ["No form of C2H4⁻ was found that holds its electron and lies less than 1 eV above C2H4, in ωB97X-D3(BJ) and without zero-point energy."]}], "thresholds": [{"bond dissociation energy at 0 K": "Mo(C2H4)(CO)5 → Mo(CO)5 + C2H4", "eV": {"ωB97M-V": 1.18, "PBE0-D3(BJ)": 1.19, "r²SCAN-D4": 1.19, "B2GP-PLYP-D3(BJ)": 1.25}, "agreement": "They agree on its sign, and span 0.07 eV (6% of ωB97M-V's).", "of_which_eV": {"zero-point": -0.09, "spin–orbit": 0.0}}, {"dissociative ionisation": "e⁻ + Mo(C2H4)(CO)5 → Mo(CO)5⁺ + C2H4 + 2 e⁻", "eV": {"ωB97M-V": 9.04, "PBE0-D3(BJ)": 9.49, "r²SCAN-D4": 9.68, "B2GP-PLYP-D3(BJ)": 9.66}, "agreement": "They agree on its sign, and span 0.64 eV (7% of ωB97M-V's).", "of_which_eV": {"zero-point": -0.12, "spin–orbit": -0.01}, "dissociation_energy_of_Mo(C2H4)(CO)5⁺_into_these_in_ωB97M-V_eV": 1.58}, {"dissociative ionisation": "e⁻ + Mo(C2H4)(CO)5 → Mo(CO)5 + C2H4⁺ + 2 e⁻", "eV": {"ωB97M-V": 11.42, "PBE0-D3(BJ)": 11.4, "r²SCAN-D4": 11.36, "B2GP-PLYP-D3(BJ)": 11.53}, "agreement": "They agree on its sign, and span 0.17 eV (1% of ωB97M-V's).", "of_which_eV": {"zero-point": -0.16, "spin–orbit": 0.0}, "dissociation_energy_of_Mo(C2H4)(CO)5⁺_into_these_in_ωB97M-V_eV": 3.96}, {"dissociative attachment": "e⁻ + Mo(C2H4)(CO)5 → Mo(CO)5⁻ + C2H4", "eV": {"ωB97M-V": -0.59, "PBE0-D3(BJ)": -0.81, "r²SCAN-D4": -0.95, "B2GP-PLYP-D3(BJ)": -0.71}, "agreement": "They agree on its sign, and span 0.36 eV (61% of ωB97M-V's).", "of_which_eV": {"zero-point": -0.13, "spin–orbit": 0.0}, "dissociation_energy_of_Mo(C2H4)(CO)5⁻_into_these_in_ωB97M-V_eV": 0.04}, {"ion pair": "e⁻ + Mo(C2H4)(CO)5 → Mo(CO)5⁻ + C2H4⁺ + e⁻", "eV": {"ωB97M-V": 9.65, "PBE0-D3(BJ)": 9.4, "r²SCAN-D4": 9.22, "B2GP-PLYP-D3(BJ)": 9.57}, "agreement": "They agree on its sign, and span 0.43 eV (4% of ωB97M-V's).", "of_which_eV": {"zero-point": -0.19, "spin–orbit": 0.0}}]}, {"parts": [{"species": "Mo(C2H4)(CO)4", "name": "tetracarbonyl(ethylene)molybdenum", "spins": {"Mo(C2H4)(CO)4": "singlet", "Mo(C2H4)(CO)4⁺": "doublet", "Mo(C2H4)(CO)4⁻": "doublet"}, "in_ωB97M-V_eV": {"adiabatic ionisation energy": 7.42, "adiabatic electron affinity": 1.45}}, {"species": "CO", "name": "carbon monoxide", "spins": {"CO": "singlet", "CO⁺": "doublet"}, "in_ωB97M-V_eV": {"adiabatic ionisation energy": 14.21}, "notes": ["No form of CO⁻ was found that holds its electron and lies less than 1 eV above CO, in ωB97X-D3(BJ) and without zero-point energy."]}], "thresholds": [{"bond dissociation energy at 0 K": "Mo(C2H4)(CO)5 → Mo(C2H4)(CO)4 + CO", "eV": {"ωB97M-V": 1.39, "PBE0-D3(BJ)": 1.51, "r²SCAN-D4": 1.58, "B2GP-PLYP-D3(BJ)": 1.53}, "agreement": "They agree on its sign, and span 0.19 eV (14% of ωB97M-V's).", "of_which_eV": {"zero-point": -0.1, "spin–orbit": 0.0}}, {"dissociative ionisation": "e⁻ + Mo(C2H4)(CO)5 → Mo(C2H4)(CO)4⁺ + CO + 2 e⁻", "eV": {"ωB97M-V": 8.81, "PBE0-D3(BJ)": 9.3, "r²SCAN-D4": 9.52, "B2GP-PLYP-D3(BJ)": 9.45}, "agreement": "They agree on its sign, and span 0.71 eV (8% of ωB97M-V's).", "of_which_eV": {"zero-point": -0.11, "spin–orbit": 0.0}, "dissociation_energy_of_Mo(C2H4)(CO)5⁺_into_these_in_ωB97M-V_eV": 1.36}, {"dissociative ionisation": "e⁻ + Mo(C2H4)(CO)5 → Mo(C2H4)(CO)4 + CO⁺ + 2 e⁻", "eV": {"ωB97M-V": 15.61, "PBE0-D3(BJ)": 15.49, "r²SCAN-D4": 15.41, "B2GP-PLYP-D3(BJ)": 15.55}, "agreement": "They agree on its sign, and span 0.20 eV (1% of ωB97M-V's).", "of_which_eV": {"zero-point": -0.09, "spin–orbit": 0.0}, "dissociation_energy_of_Mo(C2H4)(CO)5⁺_into_these_in_ωB97M-V_eV": 8.15}, {"dissociative attachment": "e⁻ + Mo(C2H4)(CO)5 → Mo(C2H4)(CO)4⁻ + CO", "eV": {"ωB97M-V": -0.06, "PBE0-D3(BJ)": -0.13, "r²SCAN-D4": -0.2, "B2GP-PLYP-D3(BJ)": -0.1}, "agreement": "They agree on its sign, and span 0.14 eV (233% of ωB97M-V's).", "of_which_eV": {"zero-point": -0.15, "spin–orbit": 0.0}, "dissociation_energy_of_Mo(C2H4)(CO)5⁻_into_these_in_ωB97M-V_eV": 0.56}, {"ion pair": "e⁻ + Mo(C2H4)(CO)5 → Mo(C2H4)(CO)4⁻ + CO⁺ + e⁻", "eV": {"ωB97M-V": 14.16, "PBE0-D3(BJ)": 13.85, "r²SCAN-D4": 13.63, "B2GP-PLYP-D3(BJ)": 13.92}, "agreement": "They agree on its sign, and span 0.53 eV (4% of ωB97M-V's).", "of_which_eV": {"zero-point": -0.15, "spin–orbit": 0.0}}]}], "notes": ["In ωB97M-V the lowest dissociative ionisation here is e⁻ + Mo(C2H4)(CO)5 → Mo(C2H4)(CO)4⁺ + CO + 2 e⁻, at 8.81 eV. It's the lowest in the other methods too.", "In ωB97M-V the lowest dissociative attachment here is e⁻ + Mo(C2H4)(CO)5 → Mo(CO)5⁻ + C2H4, at -0.59 eV. It's the lowest in the other methods too."]}, "structures": [{"species": "Mo(C2H4)(CO)5", "spin": "singlet", "in_ωB97X-D3(BJ)": {"parts": [{"part": "Mo", "count": 1, "Hirshfeld_charge_e": 0.21}, {"part": "C2H4", "count": 1, "distances_Å": {"Mo–C": [2.399, 2.399]}, "Hirshfeld_charge_e": 0.01}, {"part": "CO", "count": 4, "distances_Å": {"Mo–C": 2.054}, "Hirshfeld_charge_e": -0.04}, {"part": "CO", "count": 1, "distances_Å": {"Mo–C": 2.011}, "Hirshfeld_charge_e": -0.08}], "angles_degrees": {"C–Mo–C": [86, 90, 91, 173, 177], "C–Mo–C2H4": [89, 94, 180]}, "zero_point_energy_eV": 2.623, "atoms_Å": "Mo 0.000 0.000 0.000; C -1.996 -1.329 -0.073; C -1.169 -1.797 -1.078; H -2.827 -0.659 -0.307; H -2.068 -1.864 0.878; H -1.338 -1.500 -2.116; H -0.579 -2.705 -0.931; C 1.317 -0.611 -1.453; O 2.066 -0.933 -2.252; C 1.385 1.368 0.503; O 2.174 2.148 0.789; C -1.139 0.785 1.519; O -1.752 1.238 2.369; C 0.801 -1.366 1.306; O 1.247 -2.124 2.034; C -0.869 1.299 -1.329; O -1.350 2.025 -2.069"}}, {"species": "Mo(C2H4)(CO)5⁺", "spin": "doublet", "⟨S²⟩_in_ωB97M-V": 0.75, "starts_relaxed": {"by the learned potential": 26, "by DFT": 2}, "in_ωB97X-D3(BJ)": {"parts": [{"part": "Mo", "count": 1, "Hirshfeld_charge_e": 0.35, "Hirshfeld_spin": 0.7}, {"part": "C2H4", "count": 1, "distances_Å": {"Mo–C": [2.386, 2.386]}, "Hirshfeld_charge_e": 0.15, "Hirshfeld_spin": 0.03}, {"part": "CO", "count": 2, "distances_Å": {"Mo–C": 2.075}, "Hirshfeld_charge_e": 0.05, "Hirshfeld_spin": 0.0}, {"part": "CO", "count": 2, "distances_Å": {"Mo–C": 2.132}, "Hirshfeld_charge_e": 0.13, "Hirshfeld_spin": 0.08}, {"part": "CO", "count": 1, "distances_Å": {"Mo–C": 2.119}, "Hirshfeld_charge_e": 0.13, "Hirshfeld_spin": 0.11}], "angles_degrees": {"C–Mo–C": [88, 90, 176, 179], "C–Mo–C2H4": [90, 92, 180]}, "zero_point_energy_eV": 2.597, "atoms_Å": "Mo 0.000 0.000 0.000; C 2.340 -0.463 0.040; C 2.082 0.381 1.102; H 2.763 -0.074 -0.892; H 2.454 -1.540 0.199; H 2.295 1.452 1.027; H 1.988 -0.014 2.118; C -0.457 1.264 1.581; O -0.712 1.952 2.443; C -0.366 -1.690 1.246; O -0.565 -2.584 1.904; C -2.051 0.038 -0.532; O -3.142 0.057 -0.815; C 0.322 -1.263 -1.614; O 0.492 -1.953 -2.496; C 0.348 1.691 -1.251; O 0.533 2.584 -1.913"}}, {"species": "Mo(C2H4)(CO)5⁻", "spin": "doublet", "⟨S²⟩_in_ωB97M-V": 0.77, "spins_relaxed": ["doublet", "quartet"], "starts_relaxed": {"by the learned potential": 23, "by DFT": 3}, "in_ωB97X-D3(BJ)": {"parts": [{"part": "Mo", "count": 1, "Hirshfeld_charge_e": 0.14, "Hirshfeld_spin": 0.28}, {"part": "C2H4", "count": 1, "distances_Å": {"Mo–C": [3.693, 4.655]}, "Hirshfeld_charge_e": -0.05, "Hirshfeld_spin": 0.08}, {"part": "CO", "count": 3, "distances_Å": {"Mo–C": 2.033}, "Hirshfeld_charge_e": -0.2, "Hirshfeld_spin": 0.16}, {"part": "CO", "count": 1, "distances_Å": {"Mo–C": 1.936}, "Hirshfeld_charge_e": -0.26, "Hirshfeld_spin": -0.04}, {"part": "CO", "count": 1, "distances_Å": {"Mo–C": 2.031}, "Hirshfeld_charge_e": -0.22, "Hirshfeld_spin": 0.18}], "angles_degrees": {"C–Mo–C": [90, 94, 95, 170, 172], "C–Mo–C2H4": [65, 78, 93, 106, 158]}, "zero_point_energy_eV": 2.496, "atoms_Å": "Mo 0.000 0.000 0.000; C -2.241 -3.520 -2.062; C -2.368 -2.618 -1.086; H -2.036 -4.575 -1.847; H -2.309 -3.235 -3.117; H -2.271 -2.890 -0.030; H -2.542 -1.557 -1.293; C 0.899 -1.059 -1.484; O 1.414 -1.660 -2.329; C 1.592 1.002 0.458; O 2.548 1.607 0.735; C -1.143 0.903 1.414; O -1.782 1.427 2.227; C 0.371 -1.524 1.289; O 0.587 -2.394 2.024; C -0.659 1.341 -1.375; O -1.029 2.112 -2.158"}}], "notes_on_the_results": {"doubts": ["ωB97M-V lies 0.49 eV outside the other functionals' range for e⁻ + Mo(C2H4)(CO)5 → Mo(C2H4)(CO)4⁺ + CO + 2 e⁻ (and over 0.3 eV for the adiabatic ionisation energy and 1 more threshold), so the main value is unsure. In smaller compounds of transition metals where it did so, CCSD(T) usually lay towards the others."]}, "run_times": ["ωB97X-D3(BJ) relaxations of a neutral species, with its vibrations, and its single points in four functionals and with spin–orbit coupling, and its ions at that structure, its Hartree–Fock orbitals and its dipole in small fields, in PySCF, 2 runs (15 to 17 atoms): 1,101 to 2,472 s each on 16 vCPUs (AMD EPYC).", "search over the ions' shapes, conformers and spins, with the learned potential OrbMol-v2, 4 runs (6 to 17 atoms): 25 to 136 s each on 4 vCPUs (AMD EPYC).", "ωB97X-D3(BJ) relaxations of a cation, with its vibrations, and its single points in four functionals and with spin–orbit coupling, in PySCF, 2 runs (15 to 17 atoms): 2,035 to 2,130 s each on 16 vCPUs (AMD EPYC).", "ωB97X-D3(BJ) relaxations of an anion, with its vibrations, and its single points in four functionals and with spin–orbit coupling, in PySCF, 2 runs (15 to 17 atoms): 2,463 to 4,830 s each on 16 vCPUs (AMD EPYC).", "ωB97X-D3(BJ) relaxations of a neutral species, with its vibrations, and its single points in four functionals and with spin–orbit coupling, and its ions at that structure, its Hartree–Fock orbitals and its dipole in small fields, in PySCF (11 atoms): 2,296 s on 8 vCPUs (Intel Xeon).", "ωB97X-D3(BJ) relaxations of a cation, with its vibrations, and its single points in four functionals and with spin–orbit coupling, in PySCF (11 atoms): 4,639 s on 8 vCPUs (AMD EPYC).", "ωB97X-D3(BJ) relaxations of an anion, with its vibrations, and its single points in four functionals and with spin–orbit coupling, in PySCF (11 atoms): 5,118 s on 8 vCPUs (Intel Xeon).", "ωB97X-D3(BJ) relaxations of a neutral species, with its vibrations, and its single points in four functionals and with spin–orbit coupling, and its ions at that structure, its Hartree–Fock orbitals and its dipole in small fields, in PySCF, 2 runs (2 to 6 atoms): 21 to 58 s each on 4 vCPUs (AMD EPYC).", "ωB97X-D3(BJ) relaxations of a cation, with its vibrations, and its single points in four functionals and with spin–orbit coupling, in PySCF, 2 runs (2 to 6 atoms): 26 to 63 s each on 4 vCPUs (AMD EPYC).", "ωB97X-D3(BJ) relaxations of an anion, in PySCF, 2 runs (2 to 6 atoms): 14 to 246 s each on 4 vCPUs (AMD EPYC, Intel Xeon)."]}